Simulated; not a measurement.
{"formula": "Cu14AuGe", "space_group": "Amm2", "property": "Mössbauer parameters", "of": {"nucleus": "197Au"}, "method": {"name": "r²SCAN", "program": "dft", "known_error": "Those of linear gold(I) were 11 to 38% too small, and those of square-planar gold(III) up to 1.9 mm/s off, most of all where the measured one is near zero."}, "notes": ["Spin–orbit coupling is left out, which can move the gradients at and beside Au. In our tests it moved some heavy elements' by next to nothing, and Bi's in Bi₂Se₃ by over half.", "Where the asymmetry is near 1, the signs and Vzz's axis say little.", "The line was fitted to shifts from −1.47 to +2.45 mm/s, so one outside that range may be further off."], "values": {"sites": {"Au": {"isomer_shift_mm_per_s": null, "quadrupole_splitting_mm_per_s": -1.35, "Vzz_1e21_V_per_m2": -11.5, "asymmetry": 0.84, "Vzz_axis": "along c"}}}, "structure": {"cell": {"a": 8.414, "b": 5.195, "c": 8.883}, "sites": [["Cu", "2a", 0, 0, 0], ["Cu", "2a", 0, 0, 0.4994], ["Cu", "4c", 0.24, 0, 0.6659], ["Cu", "4c", 0.2467, 0, 0.1664], ["Cu", "4d", 0, 0.2477, 0.2488], ["Cu", "4e", 0.5, 0.2484, 0.5845], ["Cu", "8f", 0.2401, 0.247, 0.4195], ["Au", "2b", 0.5, 0, 0.8353], ["Ge", "2b", 0.5, 0, 0.3334]], "relaxed_in": "r²SCAN", "starting_structure": "a calculated one from the Alexandria database"}, "ground_state": {"method": "r²SCAN", "program": "dft", "energy_above_hull_meV_per_atom": 38, "magnetic_order": "none"}, "notes_on_the_results": {"notes": ["The parameters are for atoms at rest. Velocities are for the γ ray of 77.3 keV. The splitting has the sign of eQVzz, for the ground level's tabulated quadrupole moment Q of +547 mb (Stone, IAEA, INDC(NDS)-0833, 2021).", "At Au the isomer shift comes out as +2.73 mm/s.", "By Löwdin's projections in the DFT code, Au's d orbitals hold 9.67 electrons, and dxy + dx²−y² − (dxz + dyz)/2 − dz² is −0.03, with z along the axis of Vzz. These counts move charge from anions to cations, so they compare only between sites with like neighbours, and to about 0.03 electron. A positive imbalance makes Vzz more positive, but uneven p orbitals, which aren't counted, often outweigh it.", "The isomer shift is against a source in Pt, from the density at the nucleus by a straight line that is fitted to the measured shifts of 12 sites. It misses those by nearly a fifth of their range, so the shift isn't given as a value."]}, "run_times": {"this_property": ["r²SCAN single point with electric field gradients (16 atoms, 960 k-points): 4.5 min on 4 vCPUs (Intel Xeon).", "r²SCAN single point with electric field gradients on a coarser k-mesh as a check (16 atoms, 500 k-points): 4.3 min on 4 vCPUs (Intel Xeon).", "r²SCAN single point (16 atoms, 1,080 k-points): 2.4 min on 16 vCPUs (Intel Xeon).", "Together these used 73 vCPU-minutes."]}}